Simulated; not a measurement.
{"formula": "KCN", "space_group": "Pmmn", "property": "the elastic constants, and the bulk, shear and Young's moduli, in a hybrid", "method": {"name": "small strains in a hybrid, starting from the crystal as relaxed in r²SCAN0", "program": "dft", "run_in": "r²SCAN0", "as_run": ["The DFT code strained the relaxed crystal in r²SCAN0. Its stresses are corrected for a coarse k-mesh by runs of r²SCAN."], "by_quantity": ["bulk modulus: r²SCAN0, Hill's mean", "elastic constant C₁₁, elastic constant C₁₂, elastic constant C₁₃, elastic constant C₃₃, elastic constant C₄₄, elastic constant C₆₆: r²SCAN0; in the model cell's axes, which needn't be the real crystal's"], "in_general": "The crystal is strained slightly along each independent direction, in the hybrid that relaxed it and its own magnetic order. Each cell's atoms are relaxed on a coarse k-mesh, and r²SCAN's change of stress on a fine one corrects for that, except in a magnetic or correlated insulator, or where a strain nearly closes r²SCAN's gap. The moduli are Hill's means at 0 K. The DFT code relaxes the crystal and each strained cell's atoms, and gives the stresses. Our own scripts combine them and fit the constants.", "caveats": ["At room temperature it is cubic, with its CN ions oriented at random. This is the ordered orthorhombic form that it takes when cold."]}, "notes": ["The DFT code strained the relaxed crystal in r²SCAN0. Its stresses are corrected for a coarse k-mesh by runs of r²SCAN."], "caution": "Some of these results are doubtful; see the notes after them.", "structure": {"origin_choice": 2, "cell": {"a": 4.2, "b": 6.082, "c": 5.276}, "sites": [["K", "2a", 0.25, 0.25, 0.223], ["C", "2b", 0.25, 0.75, 0.359], ["N", "2b", 0.25, 0.75, 0.1391]], "relaxed_in": "r²SCAN0", "starting_structure": "a calculated one from the Materials Cloud three-dimensional crystals database, as copied in the data set Massive Atomic Diversity"}, "values": {"bulk_modulus_in_GPa": 18, "shear_modulus_in_GPa": 6, "Young's_modulus_in_GPa": 16}, "notes_on_the_results": {"notes": ["Elastic constants in GPa (atoms relaxed under strains of about 1%, x along a and y in the plane of a and b): C₁₁ = 28.1, C₁₂ = 3.9, C₁₃ = 20.2, C₂₂ = 35.5, C₂₃ = 5.3, C₃₃ = 40.1, C₄₄ = 3.1, C₅₅ = 3.6, C₆₆ = 4.8.", "A polycrystal, by Hill's mean: bulk modulus 17.6 GPa, shear modulus 6.1 GPa, Young's modulus 16.4 GPa, Poisson's ratio 0.34. The crystal is so anisotropic that the mean is only a rough guide, since Reuss's and Voigt's bounds put the shear modulus between 4.9 and 7.3 GPa.", "Held at the hybrid's lattice and not its own, and with its atoms relaxed, r²SCAN gives a bulk modulus of 17.9 GPa and a shear modulus of 5.9 GPa."]}, "run_times": {"this_calculation": ["r²SCAN relaxation in a fixed cell for the elastic constants, 7 runs (6 atoms, 144 k-points): from 11 s (4 steps) to 33 s (6 steps) on 4 vCPUs (Intel Xeon), summing to 2.8 min.", "r²SCAN0 relaxation in a fixed cell for the elastic constants, 6 runs (6 atoms, 36 k-points): from 9 s (4 steps) to 17 s (6 steps) on 16 vCPUs, summing to 76 s.", "r²SCAN single point for the elastic constants, 12 runs (6 atoms): from 4 s (36 k-points) to 7 s (144 k-points) on 4 vCPUs (Intel Xeon), summing to 66 s.", "Together these used 36 vCPU-minutes."]}}